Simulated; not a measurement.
{"material": "MgPSe₃ on WSe₂", "family": "stacked monolayers of unlike semiconductors", "design": {"first": "WSe2", "second": "MgPSe3"}, "what": "The band offsets of one monolayer on another. The barrier for an electron is the second sheet's conduction edge less the first's, and for a hole the first's valence edge less the second's. Where a sheet's two faces are of different elements, the one named last faces the other sheet. A polar sheet's free structure may be given either way up. No sheet's stability was tested. Structures are Cartesian, in Å.", "method": "Each free sheet is relaxed in r²SCAN+rVV10 within its structure type, after a rough relaxation in PBEsol. Its band edges against the vacuum are HSE06's, with r²SCAN's shift by spin–orbit coupling. A slightly strained common cell, relaxed in r²SCAN+rVV10, adds the dipole that joining makes. It stands for a twisted or incommensurate stack, on which the spacing and binding depend. The sheets' mixing of states and screening of each other are left out, as are excitons, and an alloy is one ordered cell. All is in VASP, without spin polarisation.", "check_against_measurements": {"summary": "No barrier for electrons was scored against a measurement in this family. Five between dichalcogenides of Mo, W or Pt were missed by 0.07 eV on average (Baranowski 2017, Li 2021, Catanzaro 2023, Zhao 2024, Zhang 2025). The one that was found for another sheet, from MoS₂ into BN, is converted from two measurements for holes that disagree (Xing 2020, Huberich 2026), and the calculation is 1.3 eV under their mean. The barrier for holes failed its check, mostly through doubtful measurements that it missed by up to 2.8 eV, as from WSe₂ into SnS₂ (Zribi 2019). It was 0.4 to 0.5 eV too small into BN from three dichalcogenides (Ulstrup 2019, Sushko 2020, Magorrian 2022), and 0.4 too large from MoSe₂ into PbI₂ (Xiao 2020). From WS₂ into GaS it is 0.97 eV, against 0.58 for stoichiometric GaS and 0.92 for a sulphur-poor film (Lu 2021). The least change below is a guess from those misses. No binding energy was checked.", "properties": {"barrier for electrons": {"bar": "unchecked", "least_change_taken_as_resolved": "0.6 eV"}}, "failed": {"barrier for holes": "an error in a change of 1.12 eV, against a bar of 0.35 and 1.07 for predicting no change, mostly through three doubtful measurements among nine"}}, "caution": "Some of these results are doubtful; see the notes after them.", "first": {"name": "WSe2", "formula": "WSe2", "structure_type": "trigonal prisms, like MoS₂", "edges_against_the_facing_vacuum_eV": {"r2SCAN": {"valence": -5.308, "conduction": -3.622}, "HSE06": {"valence": -5.493, "conduction": -3.472}, "HSE06_with_spin_orbit_shift": {"valence": -5.248, "conduction": -3.527}}, "edges_in_this_cell's_zone": ["K", "K"], "gap_eV": 1.72, "least_direct_gap_eV": 1.72, "vacuum_rise_from_far_to_facing_side_eV": -0.0, "before_relaxing": {"symbols": ["Se", "W", "Se"], "cell": [[3.3667, 0.0, 0.0], [-1.68335, 2.915648, 0.0], [0.0, 0.0, 17.362545]], "positions": [[-0.0, 1.943765, 7.0], [0.0, 0.0, 8.681272], [-0.0, 1.943765, 10.362545]]}, "relaxed": {"symbols": ["Se", "W", "Se"], "cell": [[3.304491, 0.0, 0.0], [-1.652245, 2.861773, 0.0], [0.0, 0.0, 17.333978]], "positions": [[-0.0, 1.907849, 7.0], [-0.0, 0.0, 8.666989], [-0.0, 1.907849, 10.333978]]}}, "second": {"name": "MgPSe3", "formula": "MgPSe3", "structure_type": "a honeycomb of cations around pairs of P, like FePS₃", "edges_against_the_facing_vacuum_eV": {"r2SCAN": {"valence": -6.243, "conduction": -3.747}, "HSE06": {"valence": -6.587, "conduction": -3.539}, "HSE06_with_spin_orbit_shift": {"valence": -6.573, "conduction": -3.535}}, "edges_in_this_cell's_zone": ["K", "K"], "gap_eV": 3.039, "least_direct_gap_eV": 3.039, "vacuum_rise_from_far_to_facing_side_eV": -0.0, "before_relaxing": {"symbols": ["Mg", "Mg", "Se", "Se", "Se", "Se", "Se", "Se", "P", "P"], "cell": [[6.404, 0.0, 0.0], [-3.202, 5.546027, 0.0], [0.0, 0.0, 17.430287]], "positions": [[0.0, 0.0, 8.74005], [3.202, 1.848676, 8.690238], [1.034246, 1.860877, 7.0], [-1.07331, 1.883431, 10.430287], [-2.107556, 3.719905, 7.0], [-1.034246, 5.533825, 10.430287], [1.07331, 5.511272, 7.0], [2.107556, 3.674797, 10.430287], [0.0, 3.697351, 7.608513], [0.0, 3.697351, 9.821775]]}, "relaxed": {"symbols": ["Mg", "Mg", "Se", "Se", "Se", "Se", "Se", "Se", "P", "P"], "cell": [[6.390194, -0.0, 0.0], [-3.195097, 5.53407, 0.0], [0.0, 0.0, 17.432024]], "positions": [[0.0, 0.0, 8.762135], [3.195097, 1.84469, 8.66989], [1.029954, 1.853547, 7.0], [5.315292, 1.879497, 10.432025], [-2.104855, 3.715331, 7.0], [2.165143, -0.008857, 10.432025], [1.074901, 5.499263, 7.0], [2.104855, 3.663429, 10.432025], [0.0, 3.68938, 7.608555], [0.0, 3.68938, 9.82347]]}}, "alignment": "type II, with electrons in MgPSe₃ and holes in WSe₂, 1.67 eV apart", "barriers_from_first_into_second_eV": {"electron": -0.053, "hole": 1.372}, "stack": {"principal_strains": [[-0.0077, -0.0077], [0.0078, 0.0078]], "spacing_A": 3.575, "rigid_binding_meV_per_A2": 14.5, "rise_of_second_sheet_by_the_dipole_eV": -0.046, "before_relaxing": {"symbols": ["Se", "W", "Se", "Se", "W", "Se", "Se", "W", "Se", "Se", "W", "Se", "Se", "W", "Se", "Se", "W", "Se", "Se", "W", "Se", "Se", "W", "Se", "Se", "W", "Se", "Se", "W", "Se", "Se", "W", "Se", "Se", "W", "Se", "Se", "W", "Se", "Se", "W", "Se", "Se", "W", "Se", "Se", "W", "Se", "Se", "W", "Se", "Se", "W", "Se", "Se", "W", "Se", "Se", "W", "Se", "Se", "W", "Se", "Se", "W", "Se", "Se", "W", "Se", "Se", "W", "Se", "Se", "W", "Se", "Se", "W", "Se", "Se", "W", "Se", "Mg", "Mg", "Se", "Se", "Se", "Se", "Se", "Se", "P", "P", "Mg", "Mg", "Se", "Se", "Se", "Se", "Se", "Se", "P", "P", "Mg", "Mg", "Se", "Se", "Se", "Se", "Se", "Se", "P", "P", "Mg", "Mg", "Se", "Se", "Se", "Se", "Se", "Se", "P", "P", "Mg", "Mg", "Se", "Se", "Se", "Se", "Se", "Se", "P", "P", "Mg", "Mg", "Se", "Se", "Se", "Se", "Se", "Se", "P", "P", "Mg", "Mg", "Se", "Se", "Se", "Se", "Se", "Se", "P", "P"], "cell": [[17.039261, 0.0, 0.0], [8.519629, 14.756434, 0.0], [0.0, 0.0, 24.042003]], "positions": [[7.573004, 9.837623, 7.0], [5.679753, 9.837622, 8.666989], [7.573004, 9.837623, 10.333978], [10.412881, 11.477227, 7.0], [8.519629, 11.477226, 8.666989], [10.412881, 11.477227, 10.333978], [13.252758, 13.11683, 7.0], [11.359506, 13.11683, 8.666989], [13.252758, 13.11683, 10.333978], [4.733128, 4.918812, 7.0], [2.839876, 4.918811, 8.666989], [4.733128, 4.918812, 10.333978], [7.573005, 6.558415, 7.0], [5.679753, 6.558415, 8.666989], [7.573005, 6.558415, 10.333978], [10.412881, 8.198019, 7.0], [8.51963, 8.198019, 8.666989], [10.412881, 8.198019, 10.333978], [13.252758, 9.837623, 7.0], [11.359506, 9.837622, 8.666989], [13.252758, 9.837623, 10.333978], [16.092635, 11.477227, 7.0], [14.199383, 11.477226, 8.666989], [16.092635, 11.477227, 10.333978], [18.932511, 13.11683, 7.0], [17.03926, 13.11683, 8.666989], [18.932511, 13.11683, 10.333978], [1.893252, 0.0, 7.0], [0.0, 0.0, 8.666989], [1.893252, 0.0, 10.333978], [4.733128, 1.639604, 7.0], [2.839877, 1.639604, 8.666989], [4.733128, 1.639604, 10.333978], [7.573005, 3.279208, 7.0], [5.679753, 3.279207, 8.666989], [7.573005, 3.279208, 10.333978], [10.412882, 4.918812, 7.0], [8.51963, 4.918811, 8.666989], [10.412882, 4.918812, 10.333978], [13.252758, 6.558415, 7.0], [11.359507, 6.558415, 8.666989], [13.252758, 6.558415, 10.333978], [16.092635, 8.198019, 7.0], [14.199383, 8.198019, 8.666989], [16.092635, 8.198019, 10.333978], [18.932512, 9.837623, 7.0], [17.03926, 9.837622, 8.666989], [18.932512, 9.837623, 10.333978], [21.772388, 11.477227, 7.0], [19.879137, 11.477226, 8.666989], [21.772388, 11.477227, 10.333978], [7.573004, 13.11683, 7.0], [22.719013, 13.11683, 8.666989], [7.573004, 13.11683, 10.333978], [7.573005, 0.0, 7.0], [5.679754, 0.0, 8.666989], [7.573005, 0.0, 10.333978], [10.412882, 1.639604, 7.0], [8.51963, 1.639604, 8.666989], [10.412882, 1.639604, 10.333978], [13.252759, 3.279208, 7.0], [11.359507, 3.279207, 8.666989], [13.252759, 3.279208, 10.333978], [16.092635, 4.918812, 7.0], [14.199384, 4.918811, 8.666989], [16.092635, 4.918812, 10.333978], [18.932512, 6.558415, 7.0], [17.03926, 6.558415, 8.666989], [18.932512, 6.558415, 10.333978], [4.733128, 8.198019, 7.0], [19.879137, 8.198019, 8.666989], [4.733128, 8.198019, 10.333978], [13.252759, 0.0, 7.0], [11.359507, 0.0, 8.666989], [13.252759, 0.0, 10.333978], [16.092636, 1.639604, 7.0], [14.199384, 1.639604, 8.666989], [16.092636, 1.639604, 10.333978], [1.893251, 3.279208, 7.0], [17.039261, 3.279207, 8.666989], [1.893251, 3.279208, 10.333978], [21.00053, 10.71031, 15.279868], [18.56635, 13.521059, 15.372113], [18.969962, 11.376594, 17.042003], [9.608456, 0.85629, 13.609978], [17.724472, 7.919567, 17.042003], [20.596918, 12.854775, 13.609978], [15.353344, 10.726706, 17.042003], [16.974048, 12.095678, 13.609978], [17.34926, 10.007622, 16.433448], [17.34926, 10.007622, 14.218533], [16.13217, 6.494186, 15.279868], [13.69799, 9.304935, 15.372113], [14.101602, 7.16047, 17.042003], [13.259725, 11.3966, 13.609978], [12.856113, 3.703443, 17.042003], [15.728558, 8.638651, 13.609978], [10.484984, 6.510582, 17.042003], [12.105688, 7.879554, 13.609978], [12.4809, 5.791499, 16.433448], [12.4809, 5.791499, 14.218533], [11.26381, 2.278062, 15.279868], [8.82963, 5.088811, 15.372113], [9.233242, 2.944346, 17.042003], [8.391365, 7.180476, 13.609978], [16.507382, 14.243753, 17.042003], [10.860198, 4.422527, 13.609978], [5.616625, 2.294458, 17.042003], [7.237328, 3.66343, 13.609978], [7.61254, 1.575375, 16.433448], [7.61254, 1.575375, 14.218533], [14.91508, 12.818372, 15.279868], [3.96127, 0.872687, 15.372113], [12.884512, 13.484656, 17.042003], [3.523006, 2.964352, 13.609978], [11.639022, 10.027629, 17.042003], [5.991838, 0.206403, 13.609978], [9.267894, 12.834768, 17.042003], [10.888597, 14.20374, 13.609978], [11.263809, 12.115684, 16.433448], [11.263809, 12.115684, 14.218533], [10.04672, 8.602248, 15.279868], [7.612539, 11.412997, 15.372113], [8.016152, 9.268532, 17.042003], [24.213536, 13.504662, 13.609978], [6.770662, 5.811505, 17.042003], [9.643107, 10.746713, 13.609978], [21.438795, 8.618644, 17.042003], [6.020237, 9.987616, 13.609978], [6.39545, 7.899561, 16.433448], [6.39545, 7.899561, 14.218533], [5.17836, 4.386124, 15.279868], [19.78344, 7.196873, 15.372113], [3.147792, 5.052408, 17.042003], [19.345176, 9.288538, 13.609978], [1.902302, 1.595381, 17.042003], [4.774747, 6.530589, 13.609978], [16.570435, 4.40252, 17.042003], [18.191138, 5.771492, 13.609978], [18.566351, 3.683437, 16.433448], [18.566351, 3.683437, 14.218533], [0.31, 0.17, 15.279868], [14.915081, 2.980749, 15.372113], [15.318693, 0.836284, 17.042003], [14.476816, 5.072414, 13.609978], [22.592832, 12.135691, 17.042003], [16.945649, 2.314465, 13.609978], [11.702075, 0.186396, 17.042003], [13.322778, 1.555368, 13.609978], [22.21762, 14.223746, 16.433448], [22.21762, 14.223746, 14.218533]]}, "relaxed": {"symbols": ["Se", "W", "Se", "Se", "W", "Se", "Se", "W", "Se", "Se", "W", "Se", "Se", "W", "Se", "Se", "W", "Se", "Se", "W", "Se", "Se", "W", "Se", "Se", "W", "Se", "Se", "W", "Se", "Se", "W", "Se", "Se", "W", "Se", "Se", "W", "Se", "Se", "W", "Se", "Se", "W", "Se", "Se", "W", "Se", "Se", "W", "Se", "Se", "W", "Se", "Se", "W", "Se", "Se", "W", "Se", "Se", "W", "Se", "Se", "W", "Se", "Se", "W", "Se", "Se", "W", "Se", "Se", "W", "Se", "Se", "W", "Se", "Se", "W", "Se", "Mg", "Mg", "Se", "Se", "Se", "Se", "Se", "Se", "P", "P", "Mg", "Mg", "Se", "Se", "Se", "Se", "Se", "Se", "P", "P", "Mg", "Mg", "Se", "Se", "Se", "Se", "Se", "Se", "P", "P", "Mg", "Mg", "Se", "Se", "Se", "Se", "Se", "Se", "P", "P", "Mg", "Mg", "Se", "Se", "Se", "Se", "Se", "Se", "P", "P", "Mg", "Mg", "Se", "Se", "Se", "Se", "Se", "Se", "P", "P", "Mg", "Mg", "Se", "Se", "Se", "Se", "Se", "Se", "P", "P"], "cell": [[17.039261, 0.0, 0.0], [8.519629, 14.756434, 0.0], [0.0, 0.0, 24.354734]], "positions": [[7.572741, 9.836008, 7.004265], [5.680761, 9.837821, 8.682194], [7.576695, 9.836732, 10.359014], [10.415509, 11.477497, 7.003391], [8.52224, 11.475205, 8.676755], [10.416595, 11.482454, 10.352723], [13.253392, 13.118786, 7.005129], [11.360482, 13.120498, 8.678598], [13.251689, 13.120125, 10.36086], [4.730835, 4.918147, 7.005029], [19.878636, 4.919171, 8.682301], [4.733086, 4.916335, 10.359777], [7.568345, 6.560074, 7.002297], [5.675687, 6.558126, 8.680859], [7.56752, 6.553654, 10.352215], [10.411686, 8.198955, 7.005089], [8.51834, 8.196879, 8.680801], [10.409621, 8.198312, 10.360247], [13.251144, 9.836995, 7.004708], [11.359549, 9.837245, 8.681721], [13.252855, 9.834138, 10.358791], [16.088076, 11.478661, 7.002755], [14.195477, 11.477133, 8.681256], [16.087045, 11.472588, 10.353034], [18.931326, 13.117586, 7.005106], [17.038043, 13.115295, 8.68119], [18.929808, 13.116781, 10.360014], [1.893437, 0.002874, 7.001677], [17.037122, 0.000436, 8.674585], [1.888575, 0.005169, 10.349567], [4.732752, 1.638872, 7.004744], [2.839578, 1.642138, 8.680495], [4.733413, 1.64032, 10.360243], [7.571437, 3.275869, 7.0], [5.678731, 3.277896, 8.679136], [7.576303, 3.276007, 10.345307], [10.413198, 4.920857, 7.000953], [8.516512, 4.918371, 8.672358], [10.407052, 4.922002, 10.34734], [13.252331, 6.556632, 7.005106], [11.358711, 6.560516, 8.680034], [13.252822, 6.557432, 10.358605], [16.091131, 8.194834, 7.00023], [14.198592, 8.196357, 8.678872], [16.095165, 8.194063, 10.346358], [18.932495, 9.840166, 7.001065], [17.03605, 9.837295, 8.67345], [18.927567, 9.841643, 10.347081], [21.772696, 11.476323, 7.004845], [19.879241, 11.479586, 8.679936], [21.773563, 11.47589, 10.360383], [7.572247, 13.114724, 7.00104], [22.719248, 13.114594, 8.680052], [7.578, 13.113334, 10.347233], [16.091913, 14.754139, 7.004733], [5.680218, 0.00071, 8.682653], [16.095413, 14.755646, 10.358712], [10.415092, 1.639026, 7.002938], [8.522259, 1.636945, 8.676821], [10.416434, 1.643976, 10.353793], [13.253454, 3.279884, 7.005141], [11.360153, 3.281243, 8.677906], [13.250432, 3.28089, 10.361611], [16.091453, 4.91626, 7.005344], [14.199659, 4.918072, 8.68299], [16.094146, 4.918212, 10.36107], [18.933925, 6.558128, 7.00318], [17.040606, 6.555935, 8.67743], [18.934915, 6.564078, 10.353673], [21.772777, 8.199475, 7.004535], [19.879393, 8.200679, 8.677535], [21.770838, 8.201173, 10.359622], [21.771299, 14.755182, 7.005716], [19.878914, 14.755689, 8.681901], [21.772797, 14.752569, 10.358488], [16.088187, 1.641167, 7.003834], [14.19601, 1.639221, 8.682195], [16.087296, 1.634788, 10.355532], [18.930139, 3.280559, 7.006274], [17.036486, 3.277965, 8.682834], [18.928961, 3.280101, 10.359489], [20.995508, 10.704888, 15.616638], [18.598345, 13.526221, 15.672144], [18.961228, 11.374359, 17.354734], [9.595241, 0.862674, 13.922973], [17.723625, 7.93041, 17.347045], [20.609188, 12.858844, 13.923157], [15.365447, 10.722896, 17.354538], [16.983975, 12.092267, 13.93736], [17.352066, 10.00941, 16.750142], [17.351223, 10.012363, 14.535728], [16.139399, 6.477356, 15.582625], [13.693962, 9.315508, 15.690676], [14.095607, 7.153192, 17.346335], [13.252383, 11.400676, 13.929707], [12.856903, 3.714834, 17.34839], [15.732919, 8.653097, 13.942805], [10.493577, 6.499096, 17.348378], [12.105517, 7.869366, 13.927223], [12.482581, 5.79203, 16.746661], [12.48349, 5.792224, 14.531154], [11.26548, 2.293351, 15.583434], [8.805474, 5.083315, 15.672833], [9.222827, 2.939433, 17.344206], [8.391108, 7.196591, 13.936744], [16.514432, 14.254727, 17.346406], [10.871061, 4.424289, 13.93726], [5.627383, 2.286175, 17.353571], [7.225917, 3.65618, 13.943004], [7.6138, 1.572895, 16.745229], [7.60875, 1.571898, 14.530247], [14.916857, 12.820255, 15.618706], [3.965599, 0.878423, 15.687811], [12.87244, 13.477423, 17.350009], [3.517457, 2.970567, 13.926117], [11.640378, 10.037154, 17.354647], [5.995782, 0.210445, 13.926407], [9.276036, 12.823815, 17.345992], [10.890523, 14.188008, 13.933046], [11.263044, 12.112595, 16.745243], [11.264126, 12.110964, 14.530605], [10.052513, 8.59948, 15.622188], [7.619676, 11.396378, 15.67178], [8.00268, 9.263233, 17.354506], [24.202673, 13.514265, 13.93726], [6.769796, 5.825916, 17.353787], [9.650675, 10.741101, 13.934462], [21.44806, 8.610509, 17.353549], [6.010699, 9.976187, 13.922949], [6.393807, 7.901187, 16.744285], [6.394925, 7.900916, 14.52727], [5.178286, 4.382697, 15.616654], [19.784147, 7.212958, 15.672464], [3.135056, 5.052975, 17.34738], [19.342351, 9.292103, 13.94097], [1.902841, 1.608331, 17.350068], [4.790191, 6.529042, 13.924477], [16.580401, 4.398057, 17.348105], [18.191724, 5.758585, 13.924906], [18.567632, 3.685259, 16.745021], [18.568474, 3.683198, 14.531175], [0.312161, 0.171619, 15.613255], [14.9215, 2.978979, 15.686502], [15.307078, 0.829551, 17.352061], [14.46639, 5.073857, 13.915823], [22.594457, 12.146571, 17.347622], [16.960241, 2.32075, 13.923404], [11.710375, 0.186423, 17.347718], [13.327374, 1.547286, 13.922681], [22.214576, 14.2233, 16.747512], [22.216655, 14.225687, 14.533311]]}}, "notes_on_the_results": {"warnings": ["One barrier is too near zero for this method to settle the type of alignment."]}, "run_times": ["r²SCAN+rVV10 relaxation of a free sheet in VASP, on 10×10 k-points (3 atoms): 314 s on 16 vCPUs (Intel Xeon).", "r²SCAN and HSE06 bands of a free sheet in VASP, on 18×18 k-points (3 atoms): 209 s on 16 vCPUs (Intel Xeon).", "r²SCAN bands of a free sheet with spin–orbit coupling in VASP, on 36×36 k-points (3 atoms): 575 s on 16 vCPUs (AMD EPYC).", "r²SCAN+rVV10 relaxation of a free sheet in VASP, on 5×5 k-points (10 atoms): 981 s on 16 vCPUs (AMD EPYC).", "r²SCAN and HSE06 bands of a free sheet in VASP, on 6×6 k-points (10 atoms): 376 s on 60 vCPUs (AMD EPYC).", "r²SCAN bands of a free sheet with spin–orbit coupling in VASP, on 6×6 k-points (10 atoms): 113 s on 60 vCPUs (AMD EPYC).", "r²SCAN+rVV10 search for the stack's spacing in VASP, on 2×2 k-points (151 atoms): 7,573 s on 60 vCPUs (AMD EPYC).", "r²SCAN+rVV10 relaxation of the stack in VASP, on 2×2 k-points, 3 runs (151 atoms): 4,905 to 5,855 s each on 60 vCPUs (AMD EPYC).", "r²SCAN+rVV10 energy and dipole of the stack in VASP, on 2×2 k-points (151 atoms): 2,637 s on 60 vCPUs (Intel Xeon).", "r²SCAN+rVV10 energy and dipole of the stack's lower sheet in VASP, on 2×2 k-points (81 atoms): 1,482 s on 60 vCPUs (Intel Xeon).", "r²SCAN+rVV10 energy and dipole of the stack's upper sheet in VASP, on 2×2 k-points (70 atoms): 1,565 s on 60 vCPUs (Intel Xeon)."]}